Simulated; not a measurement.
{"formula": "Hf3TiC4", "space_group": "Pm-3m", "property": "Bader charges", "method": {"name": "r²SCAN, with Bader's analysis of the density", "program": "our DFT code", "known_error": "In our tests on over 100 crystals, our DFT code's and VASP's mean charges of an element differed by 0.01 e in the median, and by about 0.3 e at most, in perchlorates, where our DFT code's match a calculation with all the electrons."}, "notes": ["Sites are numbered by element in the order of the structure's list, and are given only where an element's atoms differ by 0.05 e or more.", "A Bader charge is not an oxidation state: in a salt it's usually smaller, and in an alloy it also counts how the atoms share the space.", "Our own script averages the atoms' charges, and gives any maximum of the density on a bond between two like atoms of a non-metal or metalloid to those atoms.", "Electrons between the atoms, as in an electride, count as an atom's unless the density has a maximum there.", "The values leave out spin–orbit coupling."], "values": {"mean_charges_e": {"Hf": 2.06, "Ti": 1.79, "C": -1.99}, "charges_of_unlike_sites_e": {"C1": -2.06, "C2": -1.97}, "mean_basin_volumes_Å3": {"Hf": 10.8, "Ti": 8.6, "C": 13.7}}, "structure": {"cell": {"a": 4.575}, "sites": [["Hf", "3c", 0, 0.5, 0.5], ["Ti", "1a", 0, 0, 0], ["C", "1b", 0.5, 0.5, 0.5], ["C", "3d", 0.5, 0, 0]], "relaxed_in": "r²SCAN", "starting_structure": "a calculated one from the Alexandria database"}, "ground_state": {"method": "r²SCAN", "program": "our DFT code", "energy_above_hull_meV_per_atom": 47, "magnetic_order": "none"}, "run_times": {"this_property": ["Our DFT code, r²SCAN single point with Bader charges (8 atoms, 11×11×11 k-mesh): 13 s on 4 vCPUs (AMD EPYC)."]}}